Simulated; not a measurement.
{"formula": "Sc2MgRh4Ga", "space_group": "P4/mmm", "property": "phonon-limited electrical resistivity", "method": {"name": "Harmonic phonons and their coupling to the electrons by linear response in r²SCAN, without spin–orbit coupling, and then the Boltzmann equation, whose result our own script scales to the converged plasma energy", "program": "dft", "known_error": "In our tests it gave 0.35 to 1.6 times the measured resistivities of 37 compounds, and typically 0.85 times."}, "notes": ["The mesh of phonons stands for a supercell 12 Å wide. The electrons' smearing of 0.4 eV, with which the phonons were calculated, can hide a weak charge-density wave. For the sums over the Fermi surface, the phonons and their coupling were interpolated onto a much denser mesh.", "The resistivity that is given without an axis is the inverse of the conductivity's mean over directions, the mean free path is a mean too, and the plasma energy a root mean square.", "The mean free path isn't scaled to the converged plasma energy, and its convergence with the mesh for the Fermi surface wasn't checked. With an eighth of the points on the mesh for the Fermi surface, the resistivity comes out within 1%, and the wire's differs by under 1%. The full mesh's density of states is within 3% of the converged one. The phonons' own mesh wasn't refined. At q = (0.5, 0, 0), q = (0.5, 0, 0.5), q = (0.5, 0.5, 0) and q = (0.5, 0.5, 0.5) in the reciprocal axes of the cell that is given, where a distortion would double the primitive cell, the phonons are merely interpolated, so an instability there could be missed.", "In our tests on 20 superconductors, λ in r²SCAN was typically 1.5 times the value inferred from experiment."], "values": {"resistivity_300K_microohm_cm": 7.8, "resistivity_by_axis_300K_microohm_cm": {"a": 7.8, "c": 7.8}, "resistivity_rise_300K_percent_per_K": 0.37, "resistivity_77K_microohm_cm": 1.1, "resistivity_of_8nm_wire_along_best_of_three_axes_300K_microohm_cm": 22, "current_weighted_mean_free_path_300K_nm": 22, "drude_lifetime_300K_fs": 32, "electronic_thermal_conductivity_by_wiedemann_franz_300K_W_per_m_K": 93, "plasma_energy_eV": 4.4, "plasma_energy_by_axis_eV": {"a": 4.5, "c": 4.5}, "root_mean_square_fermi_speed_1e6_m_per_s": 0.61, "states_of_both_spins_at_fermi_level_per_eV_per_atom": 0.31, "electron_phonon_coupling_lambda": 0.13, "transport_electron_phonon_coupling": 0.14, "phonon_energy_below_which_half_of_the_transport_coupling_lies_meV": 18, "phonon_energy_below_which_half_of_the_resistivity_at_77K_lies_meV": 16}, "structure": {"cell": {"a": 4.411, "c": 6.244}, "sites": [["Sc", "1a", 0, 0, 0], ["Sc", "1d", 0.5, 0.5, 0.5], ["Mg", "1b", 0, 0, 0.5], ["Rh", "4i", 0, 0.5, 0.244], ["Ga", "1c", 0.5, 0.5, 0]], "relaxed_in": "r²SCAN", "starting_structure": "a calculated one from the Open Quantum Materials Database"}, "ground_state": {"method": "r²SCAN", "program": "dft", "energy_above_hull_meV_per_atom": 0, "magnetic_order": "none"}, "notes_on_the_results": {"notes": ["In μΩ cm, the resistivity is 1207 times the transport coupling, λ_tr, over the square of the plasma energy in eV, times 0.95 for how fully 300 K excites the phonons, and times 0.99 for the rest: the current favours the states that scatter least, and the bands change within kT of the Fermi level. The rise with temperature and the value at 77 K are by Ziman's formula, which at 77 K lay 10 to 80% above the full Boltzmann equation in our tests.", "The wire is a square one along c, the best of three directions at right angles, whose walls scatter every electron diffusely. Wires in other directions may differ: in our two tests on cubic metals, they gave up to 7% more in NiAl, and about twice as much in ReO₃."]}, "run_times": {"this_property": ["r²SCAN single point, 2 runs (8 atoms): 4 s (72 k-points) and 16 s (720 k-points) on 4 vCPUs (Intel Xeon).", "r²SCAN relaxation (8 atoms, 294 k-points, 2 steps): 6 s on 4 vCPUs (Intel Xeon).", "r²SCAN DFPT electron–phonon coupling with its ground state, Boltzmann resistivity and Eliashberg equations (8 atoms, 486 k-points, 18-point q-mesh, 9,216-point fine k- and q-mesh): 9.1 min on 60 vCPUs (Intel Xeon).", "Together these used 9.1 vCPU-hours."]}}